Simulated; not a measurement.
{"formula": "Ba4Bi2O", "space_group": "I4mm", "property": "piezoelectric response", "method": {"name": "r²SCAN+rVV10, from the Berry phases and stresses of strained cells, the Born charges and the vibrations at Γ, at 0 K, with the response to a field in r²SCAN", "program": "dft", "known_error": "In our tests of r²SCAN on three crystals like wurtzite, d₃₃ was 2 to 20% from the measured one, and a soft crystal's coefficients, or those whose electrons' and atoms' parts largely cancel, can be much further off."}, "notes": ["The coefficients are the independent ones of one domain, in Voigt's notation, with x along a and y in the plane of a and b. e is for a held strain, and d for a free crystal.", "The remaining notes are on the crystal's structure and ground state.", "The ground state's two gaps alone don't show whether spin–orbit coupling has inverted the bands.", "Without spin–orbit coupling, the gap in r²SCAN+rVV10 of a compound of Pb, Bi or Po can be far wider than the real one, as it is in PbTe and Bi₂Te₃.", "With spin–orbit coupling a gap in r²SCAN+rVV10 is usually too narrow, unless the bands are inverted, so it needn't be nearer the real one than the gap without."], "caution": "Some of these results are doubtful; see the notes after them.", "values": {"largest_longitudinal_e_C_per_m2": 0.73, "largest_longitudinal_d_pC_per_N": 17.3, "largest_shear_d_pC_per_N": 15.4, "size_of_hydrostatic_d_pC_per_N": 9.0, "largest_longitudinal_g_mV_m_per_N": 97.8, "largest_thickness_coupling_k2_percent": 5.9, "largest_shear_thickness_coupling_k2_percent": 2.5, "largest_clamped_film_e31f_C_per_m2": 0.3, "largest_harvesting_figure_GPa": 0.5, "e_C_per_m2": {"e15": 0.12, "e31": -0.02, "e33": 0.73}, "d_pC_per_N": {"d15": 7.1, "d31": -4.1, "d33": 17.3}, "elastic_constants_GPa": {"C11": 66.7, "C12": 22.3, "C13": 20.2, "C33": 51.8, "C44": 17.3, "C66": 26.9}}, "structure": {"cell": {"a": 5.26, "c": 18.766}, "sites": [["Ba", "2a", 0, 0, 0], ["Ba", "2a", 0, 0, 0.3436], ["Ba", "4b", 0, 0.5, 0.1632], ["Bi", "2a", 0, 0, 0.5276], ["Bi", "2a", 0, 0, 0.8024], ["O", "2a", 0, 0, 0.144]], "relaxed_in": "r²SCAN+rVV10", "starting_structure": "a calculated one from the Materials Project"}, "ground_state": {"method": "r²SCAN+rVV10", "program": "dft", "energy_above_hull_meV_per_atom": 0, "magnetic_order": "none"}, "notes_on_the_results": {"notes": ["The longitudinal e is largest in size along c, at +0.73 C/m². Of that, −0.15 comes from the electrons with the atoms held, and +0.88 from the atoms' shifts.", "A plate's most nearly longitudinal thickness vibration has a coupling k² of up to 5.9%, with the plate's normal along c. Along it, the static permittivity with the cell held is 18.5, and the stiffness against stretching is 52 GPa. A shear thickness vibration's k² is up to 2.5%, with the normal along (x, y, z) = (0.44, 0.44, 0.78).", "In a film that its substrate holds in the plane, the transverse coefficient e₃₁,f, which is the charge on its faces for a stretch in the plane, is up to 0.30 C/m² in size, with the film's normal along c. The harvesting figure e₃₁,f²/ε is up to 0.5 GPa, with the normal along c, where the film's relative permittivity is 19.7.", "In size, the largest longitudinal d is 17.3 pC/N, along c. The largest voltage coefficient g of a plate with electrodes on its faces, which is d over the free crystal's permittivity, both along its normal, is 97.8 mV m/N, along c. The largest shear coefficient of any cut is 15.4 pC/N in size, with the field along any direction 40° from c, and the shear in a plane that contains the field. The hydrostatic coefficient, which is the polarisation that an equal pressure on all sides gives, is 9.0 pC/N in size. For a field along the polar axis, in whichever sense gives the larger result, the least of the three principal strain coefficients is −4.1 pC/N.", "Spin–orbit coupling more than halves the gap in r²SCAN+rVV10, so these values, which leave it out, may be far off."]}, "run_times": {"this_property": ["r²SCAN+rVV10 finite-difference Γ-point phonons with their ground state (7 atoms, 100 k-points): 3.9 min on 16 vCPUs (AMD EPYC).", "r²SCAN DFPT permittivity and Born charges with their ground state (7 atoms, 100 k-points, 1,008-point k-mesh for the field's response in a reduced basis): 9.9 min on 16 vCPUs (Intel Xeon).", "r²SCAN+rVV10 single point with Berry-phase polarisation, 5 runs (7 atoms, 9×9×9 k-mesh): 42 s to 1.8 min each on 16 vCPUs, summing to 5.2 min.", "Together these used 5.1 vCPU-hours."]}}